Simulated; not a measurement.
{"property": "formation energy and charge levels of a defect in a 2D semiconductor or insulator", "host": "monolayer ZrSe₂ (1T)", "formula": "ZrSe2", "defect": "an adatom of W", "symbol": "W_ad", "series": ["Adatoms on monolayer ZrSe₂, with what is put in changing", "Monolayers with W as an adatom, with the host changing"], "method": "Plane-wave PAW DFT in our DFT code, on a free-standing monolayer that repeats only in its plane, with no symmetry and no vibrations. r²SCAN+rVV10 made 115 rough relaxations in a cell of 36 sites at one k-point, from different sites, remade bonds, random moves and net spins, and from the lowest neutral shapes among 120 relaxations in a learned potential. The search had no starts from the learned potential PET-MAD. In 3,051 other cases its starts gave a neutral form over 0.1 eV (4% of a typical gap) below the other first starts' in 1.0%, and such a form of another defect in 2.4%. That test covered only neutral states. r²SCAN+rVV10 relaxed the lowest few at each charge in the main cell of 108 sites at Γ, and HSE06, which has no dispersion here, relaxed the lowest few of those, and each charge's shape at the next. r²SCAN+rVV10 also tried HSE06's lowest. rev-vdW-DF2 relaxed only r²SCAN+rVV10's lowest, or failing that HSE06's. Each of these three functionals has its own lattice, which is held. Forces were brought under 0.025 eV/Å. The charges from −2 to +2 were tried. The screened hybrid is a single point on HSE06's structure. It is r²SCAN with a share of exact exchange that follows the sheet's calculated screening, from 7% at short range to 100% at long range. Spin–orbit coupling is only in the values that name it, which are single points with any moment along the normal. Each listed charge's lowest state in the main cell was tested by our DFT code's search for lower electronic states. A charged cell is corrected to a lone defect by our own form of the dielectric-slab correction (after Komsa and others, Phys. Rev. X 4, 031044), with r²SCAN+rVV10's static polarisabilities and the far atoms' potentials.", "lab_check_and_known_error": "This kind missed its lab check for levels, sites and ionisation energies, and passed it for the type of doping. The levels were measured by tunnelling in Mo and W dichalcogenides on substrates, while these sheets are free, and are themselves uncertain by 0.1 to 0.35 eV. With spin–orbit shifts added, HSE06's one-electron levels missed 21 measured depths by 0.30 eV on average (14% of the gap, against a mark of 10%), mostly by being shallower, and ordered 87% of clearly different pairs rightly. Its charge transition levels missed 12 by 0.29 eV (15%), the screened hybrid's by 0.27 (14%), and both ordered only 55% rightly. HSE06 had the measured type of doping in 24 of 26 cases, and the site, shape or spin in 10 of 14, some of them measured on thicker crystals, and two hosts' ionisation energies missed by 3% on average. Before doubtful measurements were set aside those were 25 of 29, 10 of 15 and, for three hosts, 6%. No formation energy was checked against a measurement. In r²SCAN+rVV10, and mostly in Mo and W dichalcogenides, a cell about twice as large moved formation energies and levels by 0.02 eV on average (under 1% of the mean energy or gap), though a shallow carrier's can move by 0.2. In that functional VASP repeated 49 formation energies to 0.02 eV on average (0.7% of their mean size), and 99 levels to under 0.01 eV (0.3% of the gap). In 59 cases from across this kind, a search with three times the starts found an HSE06 state that was over 0.1 eV lower (4% of a typical gap) at 10 of 195 charges, by up to 0.85 eV, though at none in a Mo or W dichalcogenide.", "definitions": "A defect counts as named while its guests stay near their sites and no other atom leaves its own by most of a bond. Other defects of the same atoms, such as swaps, weren't searched in full. Charge transition levels are thermodynamic, between the lowest shapes and spins found at each charge, and include the weakly screened energy of charging a sheet in vacuum. Of the band gaps, only the screened hybrid's and G₀W₀'s have that energy too, so a level just beyond another method's edge (a negative depth) can be inside a free sheet's gap. The screened hybrid's depths can be a few tenths of an eV too large, as its gap is mostly wider than G₀W₀'s and lacks spin–orbit coupling. A substrate or a dielectric would narrow the gap, and make donors and acceptors shallower. A carrier spreads over the cell if its mean weight on the outer half of the atoms is over 60% of that on all. A charge that is only such a carrier isn't counted, and a method that doesn't hold a charge has no value for its levels. A defect that is positive at mid-gap acts as a donor, and one that is negative as an acceptor, while a neutral one may still be a deep trap. There two charges are given where a level lies within 0.1 eV, and a neutral defect's spread carrier counts as given up. The screening length is 2π times the in-plane polarisability. One-electron levels are Kohn–Sham eigenvalues above that method's valence band, aligned by the far atoms with no charge correction. They're among the ten bands on either side of the last filled one, less those that spread over the cell. Without spin or spin–orbit coupling each holds two electrons. HSE06's solid reservoirs have r²SCAN+rVV10's cells, which are scaled to its own minimum unless they hold layers, chains or molecules. In a limit that is rich in one of the host's elements, the monolayer sets the other's, and no further compound is considered. A method in which the monolayer is unstable against its elements has no such limits. Heights count from the bent sheet, and nearest atoms are in Å from the defect's middle, with z along the normal. Moments are Hirshfeld's. A small v is a vacancy.", "notes": ["At the charge -1, HSE06 didn't hold a further electron at the defect.", "At the charge -2, r²SCAN+rVV10 didn't hold a further electron at the defect.", "In HSE06 and the screened hybrid the charge +1 is stable over less than 0.15 eV, which is within the method's error."], "host_values": {"lattice_constants_Å": {"HSE06": [3.792], "r²SCAN+rVV10": [3.793], "rev-vdW-DF2": [3.777]}, "bonds_in_HSE06_Å": {"Zr–Se": [2.69]}, "band_gap_eV": {"HSE06": 1.21, "screened hybrid": 1.82, "r²SCAN+rVV10": 0.84, "rev-vdW-DF2": 0.46, "r²SCAN+rVV10 with spin–orbit coupling": 0.69, "G₀W₀ from r²SCAN, on HSE06's structure": 1.74}, "valence_band_from_the_vacuum_eV": {"HSE06": -6.18, "screened hybrid": -6.5, "r²SCAN+rVV10": -5.99, "rev-vdW-DF2": -5.76, "r²SCAN+rVV10 with spin–orbit coupling": -5.83}, "static_screening_length_in_r²SCAN+rVV10_Å": 169.1, "carriers_trapped_by_the_perfect_sheet": {"about": "In the same cells and methods, the sheet with no defect was searched for a pair of holes or of electrons that traps itself, from joined atoms and broken bonds, and in HSE06 for a single carrier, from a few distortions. A positive depth means that they are lower trapped than in the band, and a negative one that the state is metastable. No barrier to trapping was calculated, and none of this was checked against a measurement.", "states": [{"carriers": "two holes", "structure_in_HSE06": "Of the host's atoms, these have drawn together: Se–Se from 3.79 to 2.39 Å. Of the host's atoms, these have drawn apart: Se–Zr from 2.69 to 3.69 Å (×2). The sheet bends by 0.3 Å across the cell.", "transition": "(+2/0)", "above_the_valence_band_eV": {"HSE06": -0.48, "screened hybrid": -0.25, "r²SCAN+rVV10": -0.73}}]}, "formation_energy_eV_per_formula_unit": {"HSE06": -4.71, "r²SCAN+rVV10": -4.49, "rev-vdW-DF2": -3.9}}, "formation_energy_when_neutral_eV": {"caution": "Some of these results are doubtful; see the notes after them.", "from bcc W": {"HSE06": 3.53, "r²SCAN+rVV10": 3.64, "rev-vdW-DF2": 3.2}, "notes_on_the_results": {"caution": ["The defect overlaps its images, so this value depends on the cell's size. In r²SCAN+rVV10 it moves by +0.16 eV from Γ to the zone's boundary."]}}, "energy_released_as_the_free_neutral_atom_joins_the_sheet_eV": {"HSE06": 4.13, "r²SCAN+rVV10": 4.72, "rev-vdW-DF2": 5.53}, "charge_with_the_Fermi_level_at_mid_gap": {"HSE06": "+1 or 0", "screened hybrid": "+1 or 0", "r²SCAN+rVV10": "+1 or 0", "rev-vdW-DF2": "0"}, "charges_stable_within_the_gap": {"HSE06": [2, 1, 0], "screened hybrid": [2, 1, 0]}, "charge_transition_levels": [{"transition": "(+2/+1)", "from_the_vacuum_eV": {"HSE06": -5.7, "screened hybrid": -5.72, "r²SCAN+rVV10": -5.7, "rev-vdW-DF2": -5.68, "r²SCAN+rVV10 with spin–orbit coupling": -5.68}, "above_the_valence_band_eV": {"HSE06": 0.48, "screened hybrid": 0.77, "r²SCAN+rVV10": 0.29, "rev-vdW-DF2": 0.08, "r²SCAN+rVV10 with spin–orbit coupling": 0.15}, "below_the_conduction_band_eV": {"HSE06": 0.73, "screened hybrid": 1.05, "r²SCAN+rVV10": 0.55, "rev-vdW-DF2": 0.38, "r²SCAN+rVV10 with spin–orbit coupling": 0.54}}, {"transition": "(+1/0)", "from_the_vacuum_eV": {"HSE06": -5.58, "screened hybrid": -5.68, "r²SCAN+rVV10": -5.67, "rev-vdW-DF2": -5.79, "r²SCAN+rVV10 with spin–orbit coupling": -5.66}, "above_the_valence_band_eV": {"HSE06": 0.6, "screened hybrid": 0.82, "r²SCAN+rVV10": 0.32, "rev-vdW-DF2": -0.02, "r²SCAN+rVV10 with spin–orbit coupling": 0.18}, "below_the_conduction_band_eV": {"HSE06": 0.61, "screened hybrid": 1.0, "r²SCAN+rVV10": 0.52, "rev-vdW-DF2": 0.48, "r²SCAN+rVV10 with spin–orbit coupling": 0.51}}], "agreement_of_the_methods": "HSE06, r²SCAN+rVV10 and rev-vdW-DF2 agree on the sign of the formation energy from the elements, and span 0.44 eV, or 12% of the largest. HSE06, screened hybrid, r²SCAN+rVV10 and rev-vdW-DF2 agree on its charge at mid-gap, though a level lies close to there. From the vacuum, the 4 functionals' (+2/+1) levels span 0.04 eV, or 3% of HSE06's gap. From the vacuum, the 4 functionals' (+1/0) levels span 0.21 eV, or 17% of HSE06's gap.", "states": [{"charge": 2, "method": "HSE06", "net_spin_μB": 0, "structure": "One W lies 1.49 Å from the sheet's middle plane, in line with a site of Se on the sheet's far side along the normal, with 4 Se at 2.41 (×3) and 2.61 Å and 3 Zr at 2.89 Å. The sheet bends by 0.1 Å across the cell.", "Bader_charges_e": ["W +0.75"], "one_electron_levels_in_the_gap_eV": {"HSE06": ["0.18 (×2): filled, 64% on Se, 21% on W, 16% on Zr"], "r²SCAN+rVV10 with spin–orbit coupling": ["0.16 (×2): filled"]}, "charge_correction_eV": 1.73, "nearest_atoms": ["W 0.00 0.00 1.62", "Se 2.08 1.19 1.81", "Se -0.02 -2.40 1.81", "Se -2.08 1.21 1.80", "Se 0.00 0.00 -0.99", "Zr 2.11 -1.21 0.07", "Zr -0.02 2.44 0.07", "Zr -2.11 -1.23 0.08"], "next_states_found": [{"higher_by_eV": {"HSE06": 0.18}, "net_spin_μB": 2, "structure": "One W lies 1.41 Å from the sheet's middle plane, in line with a site of Se on the sheet's far side along the normal, with 4 Se at 2.32, 2.47 (×2) and 2.57 Å and 3 Zr at 2.86 (×2) and 3.09 Å. Of the host's atoms, these have drawn apart: Se–Zr from 2.69 to 3.41 Å (×2). The sheet bends by 0.1 Å across the cell."}, {"higher_by_eV": {"HSE06": 0.61}, "net_spin_μB": 2, "structure": "One W lies 0.59 Å beyond the sheet's outer plane of atoms, in line with a site of Se on the sheet's far side along the normal, with 3 Se at 2.38 Å and 3 Zr at 3.04 (×2) and 3.08 Å."}]}, {"charge": 1, "method": "HSE06", "net_spin_μB": 1, "structure": "One W lies 1.42 Å from the sheet's middle plane, in a hollow, with 4 Se at 2.33, 2.50 (×2) and 2.59 Å and 3 Zr at 2.81 (×2) and 3.01 Å. Of the host's atoms, these have drawn apart: Se–Zr from 2.69 to 3.35 Å and Se–Zr from 2.69 to 3.37 Å. The sheet bends by 0.1 Å across the cell.", "largest_moments_μB": ["W 0.67"], "Bader_charges_e": ["W +0.65"], "one_electron_levels_in_the_gap_eV": {"HSE06": ["0.24: up, filled, 54% on Se, 32% on W, 14% on Zr", "0.36: up, filled, 49% on Se, 28% on Zr, 24% on W", "0.06: down, filled, 64% on Se, 20% on W, 16% on Zr", "0.39: down, filled, 59% on Se, 28% on Zr, 14% on W"], "r²SCAN+rVV10 with spin–orbit coupling": ["0.16: filled", "0.22: filled", "0.29: filled"]}, "charge_correction_eV": 0.46, "nearest_atoms": ["W 0.00 0.00 1.57", "Se 1.97 1.12 2.10", "Se -0.28 -2.48 1.70", "Se -2.29 1.00 1.69", "Se -0.20 -0.12 -1.02", "Zr 1.82 -1.52 0.05", "Zr -0.41 2.33 0.04", "Zr -2.31 -1.33 0.16"], "next_states_found": [{"higher_by_eV": {"HSE06": 0.26}, "net_spin_μB": 1, "structure": "One W lies 0.58 Å beyond the sheet's outer plane of atoms, in line with a site of Se on the sheet's far side along the normal, with 3 Se at 2.41 Å and 3 Zr at 2.86 (×2) and 3.20 Å."}, {"higher_by_eV": {"HSE06": 0.4}, "net_spin_μB": 1, "structure": "One W lies 0.37 Å beyond the sheet's outer plane of atoms, in line with a site of Se on the sheet's far side along the normal, with 4 Se at 2.43 (×3) and 3.33 Å and 3 Zr at 2.92 Å."}]}, {"charge": 0, "method": "HSE06", "net_spin_μB": 0, "structure": "One W lies 0.55 Å beyond the sheet's outer plane of atoms, in line with a site of Se on the sheet's far side along the normal, with 3 Se at 2.43 Å and 3 Zr at 2.88 Å.", "Bader_charges_e": ["W +0.47"], "one_electron_levels_in_the_gap_eV": {"HSE06": ["0.03 (×2): filled, 70% on Se, 16% on Zr, 14% on W"], "r²SCAN+rVV10 with spin–orbit coupling": []}, "nearest_atoms": ["W 0.00 0.00 2.20", "Se 2.07 1.20 1.79", "Se -0.01 -2.39 1.79", "Se -2.07 1.20 1.79", "Zr 1.77 -1.02 0.18", "Zr 0.00 2.05 0.18", "Zr -1.78 -1.02 0.18", "Se -0.01 0.00 -1.59"]}], "lowest_neutral_shapes_of_the_search": [{"method": "r²SCAN+rVV10, roughly, in the small cell", "above_the_lowest_eV": 0.0, "net_spin_μB": 0, "structure": "One W lies 0.52 Å beyond the sheet's outer plane of atoms, in line with a site of Se on the sheet's far side along the normal, with 3 Se at 2.43 Å and 3 Zr at 2.87 Å."}, {"method": "r²SCAN+rVV10, roughly, in the small cell", "above_the_lowest_eV": 0.67, "net_spin_μB": 0, "structure": "One W lies 1.46 Å from the sheet's middle plane, in a hollow, with 3 Se at 2.42 Å and 5 Zr at 2.55, 3.38, 3.40, 4.00 and 4.02 Å. Of the host's atoms, these have drawn apart: Se–Zr from 2.69 to 3.24 Å, Se–Zr from 2.69 to 4.02 Å and Se–Zr from 2.69 to 4.03 Å. The sheet bends by 0.1 Å across the cell."}, {"method": "r²SCAN+rVV10, roughly, in the small cell", "above_the_lowest_eV": 1.12, "net_spin_μB": 0, "structure": "One W lies 0.64 Å beyond the sheet's outer plane of atoms, in line with a site of Zr along the normal, with 3 Se at 2.42 Å and 1 Zr at 2.44 Å."}, {"method": "r²SCAN+rVV10, roughly, in the small cell", "above_the_lowest_eV": 1.44, "net_spin_μB": 4, "structure": "One W lies 0.71 Å beyond the sheet's outer plane of atoms, in line with a site of Zr along the normal, with 3 Se at 2.39 and 2.44 (×2) Å and 1 Zr at 2.64 Å. Of the host's atoms, these have drawn apart: Se–Zr from 2.69 to 3.48 Å."}], "run_times": ["r²SCAN+rVV10 single point in our DFT code (36 atoms): 15 s on 4 vCPUs (AMD EPYC).", "r²SCAN+rVV10 rough relaxations of the search, up to eight in turn, in our DFT code, 22 runs (37 atoms): 56 to 3,724 s each on 4 vCPUs (AMD EPYC 9755).", "relaxations with a learned potential, and not DFT (37 atoms): 7 s on one shared H100.", "r²SCAN+rVV10 single point in our DFT code, 5 runs (108 to 109 atoms): 42 to 219 s each on 16 vCPUs (AMD EPYC, AMD EPYC 9755).", "r²SCAN+rVV10 relaxation in our DFT code, 14 runs (109 atoms): 151 to 737 s each on 16 vCPUs (AMD EPYC 9755, Intel Xeon 6975P-C).", "HSE06 single point in our DFT code (108 atoms): 16 s on one H200.", "HSE06 relaxation in our DFT code, 11 runs (109 atoms): 14 to 35 s each on one H100.", "HSE06 search for a lower electronic state in our DFT code, 3 runs (109 atoms): 45 to 88 s each on one H100.", "r²SCAN+rVV10 search for a lower electronic state in our DFT code, 3 runs (109 atoms): 525 to 1,485 s each on 16 vCPUs (AMD EPYC 9755).", "screened hybrid single point in our DFT code (108 atoms): 32 s on one H200.", "screened hybrid single point with a search for a lower electronic state in our DFT code, 3 runs (109 atoms): 55 to 113 s each on one H100.", "rev-vdW-DF2 single point in our DFT code (108 atoms): 57 s on 16 vCPUs (AMD EPYC).", "rev-vdW-DF2 relaxation with a search for a lower electronic state in our DFT code, 3 runs (109 atoms): 153 to 672 s each on 16 vCPUs (AMD EPYC 9755).", "r²SCAN+rVV10 spin–orbit single point in our DFT code (108 atoms): 15 s on one H200.", "r²SCAN+rVV10 spin–orbit single point with a search for a lower electronic state in our DFT code, 3 runs (109 atoms): 24 to 37 s each on one H100."]}